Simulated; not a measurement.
{"what": "Decomposition of Co(CH2CHCH2)(CO)3 in the gas", "formula": "CoC6H5O3", "abbreviations": {"CH2CHCH2": "allyl"}, "about": "The first step by which one uncharged molecule falls into two, in the gas, which competes with atomic layer deposition. Routes of several steps, chains of radicals, reactions between molecules and those on surfaces weren't searched, and any of them can be far faster. The molecule is a precursor, a co-reactant or a possible by-product of a cycle that deposits a conductor, and may never have been made. Formulas show which atoms are joined, and no multiple bonds.", "method": {"program": "The DFT code, in Gaussian basis sets, with all electrons and scalar relativity (X2C), but for the values that are marked as in plane waves.", "search": "The learned potential OrbMol-v2 searched each species' shapes, conformers and spins. It also ranked the breaking of every bond outside a ring, and the usual eliminations, in which an atom or group moves through a ring of up to six to another that then leaves. It sought the saddles of up to six with low products. DFT followed the loss of each ligand from a metal, and what the potential found likeliest of the rest. Retro-ene steps, those that break two bonds of a ring, and most within one alkyl group weren't searched.", "structures": "The lowest few forms of each low spin, and the saddles, were relaxed in PBE0-D3(BJ), which also gave the harmonic vibrations. That used x2c-TZVPPall on C and H, and the energies' basis on other atoms.", "energies": "Single points on those structures, each with a search for lower electronic states, in x2c-TZVPPall (quadruple zeta from K on) with added diffuse functions, and with no counterpoise correction. Open shells are unrestricted, and so is a singlet where that lowers it. Each species has the spin that is lowest in ωB97M-V, which is the main method, and a saddle has the molecule's. ωB97M(2) is a double hybrid, which can fail badly for a partly filled d shell.", "CCSD(T)": "On restricted Hartree–Fock orbitals, in x2c-TZVPPall, plus MP2's change on going to x2c-QZVPPall with added diffuse functions. Hf to Hg instead have cc-pwCVTZ-PP and cc-pwCVQZ-PP, with core potentials. The valence is correlated, with any shells just under it. It isn't extrapolated to a complete basis.", "plane_waves": "Four functionals that are used on metals' surfaces are shown for comparison, and enter no rate. They are PAW single points on the same structures and spins, with 10 Å or more between periodic images, and cutoffs centred on 510 or 570 eV. RPBE has no dispersion, and optB88-vdW is close kin to rev-vdW-DF2, so their agreement shows little.", "thermal_terms": "An ideal gas of rigid rotors with unscaled harmonic vibrations, in one conformer. The entropy of modes under about 100 cm⁻¹ is damped by Grimme's formula. All the methods share these terms, and the spin–orbit shift.", "charges_and_bond_orders": "Intrinsic charges come from the DFT code's own form of intrinsic atomic orbitals, and bond orders are Wiberg–Mayer indices in similar orbitals.", "rates": "A channel with a saddle has transition-state theory's rate, with no tunnelling. One without is a rough ceiling, as no path was calculated: the equilibrium constant, times the rate at which its products would rejoin at every collision of hard spheres 5 Å across. That ceiling and kT/h cap every channel. A barrier to rejoining, a change of spin or the need to line up can make the real rate lower by powers of ten. Each is then slowed to 100 Pa of N2 by Lindemann and Hinshelwood's formula, with strong collisions and harmonic states. They're forward rates alone, and an error of 10 kJ/mol changes one 8-fold at 300 °C. The shared entropies' error can be tenfold too, and isn't in the spread."}, "check_against_measurements": "On 25 measured binding enthalpies of neutral ligands (mostly CO on transition metals, and amines and ethers on group 13), ωB97M-V is off by a mean of 13 kJ/mol (12%), and misses the marks that were set beforehand. On 30 measured transition metals' bond enthalpies (nearly all to F, Cl or methyl, and none of them to Zr or Hf), ωB97M-V is off by a mean of 18 kJ/mol (4.8%), and passes the marks that were set beforehand. Against 5 measured rates of silanes' and aluminium alkyls' eliminations at high pressure, the rates were off by a mean factor of 18.1 in ωB97M-V, 19.8 in PBE0-D3(BJ) and 86.0 in r²SCAN-D4. As free-energy barriers, in ωB97M-V, 8 differences between them of over 0.2 eV (0.68 on average) were 29% off, and 100% had the right sign. So ωB97M-V missed our pass mark (tenfold, with differences under 50% off and 85% right in sign). No transition metal's rate was checked, nor the slowing at low pressure.", "searched": {"starts_of_the_molecule": 34, "channels_ranked_by_the_learned_potential": 7, "saddles_sought": 0, "saddles_that_it_found": 0}, "doubts": ["Some of these results are doubtful; see the notes after them."], "channels": [{"reaction": "Co(CH2CHCH2)(CO)3 → Co(CH2CHCH2)(CO)2 + CO", "how": "a ligand leaves the metal", "products_less_the_molecule": {"enthalpy_at_298_K_kJ_per_mol": {"ωB97M-V": 85.2, "PBE0-D3(BJ)": 103.1, "r²SCAN-D4": 132.4, "ωB97M(2)": 156.4, "CCSD(T)": 108.0}, "agreement": "They agree on its sign, and span 71 kJ/mol, or 83% of ωB97M-V's.", "the_same_in_plane_waves": {"rev-vdW-DF2": 119.4, "r²SCAN+rVV10": 134.1, "optB88-vdW": 115.1, "RPBE": 90.4}, "PBE0-D3(BJ)_entropy_at_298_K_and_1_bar_J_per_mol_K": 154}, "ceiling_on_the_forward_rate_at_300_°C": {"log10_per_s_in_100_Pa_of_N2": {"ωB97M-V": 6.3, "PBE0-D3(BJ)": 5.8, "r²SCAN-D4": 4.9, "ωB97M(2)": 3.6, "CCSD(T)": 5.7}, "in_ωB97M-V": {"at_high_pressure": {"log10_per_s": 10.3, "Arrhenius_energy_kJ_per_mol": 84, "log10_of_the_prefactor_per_s": 18.0}, "log10_of_the_share_of_10_Pa_of_this_reactant_that_this_step_alone_would_split_at_equilibrium": 0.0}}}, {"reaction": "Co(CH2CHCH2)(CO)3 → Co(CO)3 + CH2CHCH2", "how": "a ligand leaves the metal", "products_less_the_molecule": {"enthalpy_at_298_K_kJ_per_mol": {"ωB97M-V": 208.6, "PBE0-D3(BJ)": 205.0, "r²SCAN-D4": 236.2, "ωB97M(2)": 382.3, "CCSD(T)": 276.9}, "agreement": "They agree on its sign, and span 177 kJ/mol, or 85% of ωB97M-V's.", "the_same_in_plane_waves": {"rev-vdW-DF2": 272.9, "r²SCAN+rVV10": 242.6, "optB88-vdW": 259.0, "RPBE": 200.3}, "PBE0-D3(BJ)_entropy_at_298_K_and_1_bar_J_per_mol_K": 193}, "ceiling_on_the_forward_rate_at_300_°C": {"log10_per_s_in_100_Pa_of_N2": {"ωB97M-V": 1.0, "PBE0-D3(BJ)": 1.3, "r²SCAN-D4": -1.5, "ωB97M(2)": -14.8, "CCSD(T)": -5.2}, "in_ωB97M-V": {"at_high_pressure": {"log10_per_s": 1.0, "Arrhenius_energy_kJ_per_mol": 208, "log10_of_the_prefactor_per_s": 20.0}, "log10_of_the_share_of_10_Pa_of_this_reactant_that_this_step_alone_would_split_at_equilibrium": -2.4}}}], "these_channels_together": {"conditions": "10 Pa of the vapour in 100 Pa of N2. In ωB97M-V at 300 °C the fastest is Co(CH2CHCH2)(CO)3 → Co(CH2CHCH2)(CO)2 + CO, which has only a ceiling. It's for single molecules, with no oligomer counted.", "fastest_of_them_at_300_°C": "the same in every method", "log10_of_the_ceiling_on_the_forward_rate_per_s": {"100 °C": {"ωB97M-V": 4.1, "PBE0-D3(BJ)": 2.8, "r²SCAN-D4": -0.5, "ωB97M(2)": -3.8, "CCSD(T)": 2.4}, "200 °C": {"ωB97M-V": 5.6, "PBE0-D3(BJ)": 4.9, "r²SCAN-D4": 3.1, "ωB97M(2)": 0.8, "CCSD(T)": 4.6}, "300 °C": {"ωB97M-V": 6.3, "PBE0-D3(BJ)": 5.8, "r²SCAN-D4": 4.9, "ωB97M(2)": 3.6, "CCSD(T)": 5.7}, "400 °C": {"ωB97M-V": 6.6, "PBE0-D3(BJ)": 6.3, "r²SCAN-D4": 5.8, "ωB97M(2)": 5.1, "CCSD(T)": 6.3}}, "spread_across_methods_in_powers_of_ten": {"100 °C": 8.0, "200 °C": 4.8, "300 °C": 2.7, "400 °C": 1.5}, "°C_at_which_the_ceiling_on_the_forward_rate_reaches_0.01_per_s": {"ωB97M-V": "under 25", "PBE0-D3(BJ)": "under 25", "r²SCAN-D4": 70, "ωB97M(2)": 135, "CCSD(T)": "under 25"}, "°C_at_which_Co(CH2CHCH2)(CO)3 → Co(CH2CHCH2)(CO)2 + CO_alone_would_split_1%_of_10_Pa_of_its_reactant_at_equilibrium": {"ωB97M-V": "under 25", "PBE0-D3(BJ)": 60, "r²SCAN-D4": 155, "ωB97M(2)": 230, "CCSD(T)": 75}}, "species": [{"species": "Co(CH2CHCH2)(CO)3", "spin_in_ωB97M-V": "singlet", "spins_relaxed_in_DFT": ["singlet", "triplet"], "in_PBE0-D3(BJ)": {"ligands": [{"ligand": "CH2CHCH2", "count": 1, "distances_Å": {"Co–C": [1.987, 2.069, 2.07]}, "summed_bond_order": 1.11, "intrinsic_charge_e": -0.24}, {"ligand": "CO", "count": 2, "distances_Å": {"Co–C": [1.755]}, "summed_bond_order": 0.78, "intrinsic_charge_e": -0.14}, {"ligand": "CO", "count": 1, "distances_Å": {"Co–C": [1.797]}, "summed_bond_order": 0.64, "intrinsic_charge_e": -0.16}], "centre's_charge_e": {"intrinsic": 0.68, "Bader": 0.58}, "dipole_moment_D": 2.04, "highest_filled_level_eV": -6.68, "orbital_gap_eV": 5.76, "zero_point_energy_kJ_per_mol": 255.3, "entropy_at_298_K_J_per_mol_K": 425, "atoms_Å": "Co 0.000 0.000 0.000; C -0.555 1.509 -1.303; H -1.241 2.152 -0.766; H 0.207 2.025 -1.872; C -0.980 0.230 -1.713; H -0.518 -0.276 -2.551; C -1.842 -0.447 -0.831; H -2.100 -1.480 -1.026; H -2.583 0.112 -0.273; C 0.275 -1.702 0.326; O 0.421 -2.811 0.541; C -0.563 0.748 1.534; O -0.894 1.211 2.519; C 1.689 0.432 -0.202; O 2.776 0.740 -0.341"}}, {"species": "Co(CH2CHCH2)(CO)2", "spin_in_ωB97M-V": "singlet", "spins_relaxed_in_DFT": ["singlet", "triplet"], "in_PBE0-D3(BJ)": {"ligands": [{"ligand": "CH2CHCH2", "count": 1, "distances_Å": {"Co–C": [2.013, 2.027, 2.027]}, "summed_bond_order": 1.0, "intrinsic_charge_e": -0.29}, {"ligand": "CO", "count": 2, "distances_Å": {"Co–C": [1.731]}, "summed_bond_order": 0.93, "intrinsic_charge_e": -0.1}], "centre's_charge_e": {"intrinsic": 0.49, "Bader": 0.57}, "atoms_Å": "Co 0.000 0.000 0.000; C -0.811 -0.552 -1.773; H -0.368 0.233 -2.384; H -0.752 -1.550 -2.186; C -1.811 -0.237 -0.846; H -2.423 -1.041 -0.446; C -1.767 0.980 -0.157; H -2.441 1.158 0.671; H -1.392 1.874 -0.653; C 1.432 -0.944 -0.231; O 2.368 -1.577 -0.388; C 0.395 0.721 1.523; O 0.642 1.196 2.531"}}, {"species": "CO", "spin_in_ωB97M-V": "singlet", "in_PBE0-D3(BJ)": {"bond_lengths_Å": {"C–O": [1.12]}, "atoms_Å": "C 0.000 0.000 0.000; O -1.112 0.001 -0.160"}}, {"species": "Co(CO)3", "spin_in_ωB97M-V": "doublet", "spins_relaxed_in_DFT": ["doublet"], "in_PBE0-D3(BJ)": {"ligands": [{"ligand": "CO", "count": 3, "distances_Å": {"Co–C": [1.806]}, "summed_bond_order": 0.74, "intrinsic_charge_e": -0.21}], "centre's_charge_e": {"intrinsic": 0.63, "Bader": 0.65}, "atoms_Å": "Co 0.000 0.000 0.000; C 0.622 1.203 -1.194; O 1.015 1.961 -1.947; C 1.030 -0.500 1.397; O 1.680 -0.814 2.277; C -1.651 -0.702 -0.204; O -2.692 -1.144 -0.332"}}, {"species": "CH2CHCH2", "spin_in_ωB97M-V": "doublet", "in_PBE0-D3(BJ)": {"bond_lengths_Å": {"C–H": [1.08, 1.09], "C–C": [1.38]}, "atoms_Å": "C 0.000 0.000 0.000; H -0.491 -0.915 0.302; H 0.839 0.341 0.595; C -0.421 0.713 -1.101; H -1.267 0.323 -1.661; C 0.154 1.884 -1.545; H -0.220 2.401 -2.418; H 1.000 2.319 -1.027"}}], "relaxed_again_in_plane_waves": {"method": "From the same search, relaxed in rev-vdW-DF2 with the spin held, and with vibrations by finite differences. Its entropy is harmonic, at 1 bar, with softer modes raised to 50 cm⁻¹.", "species": [{"species": "Co(CH2CHCH2)(CO)3", "in_rev-vdW-DF2": {"spin": "singlet", "entropy_at_298_K_J_per_mol_K": 443, "wavenumbers_cm⁻¹_(imaginary_as_negative)": "40 72 74 88 116 118 336 366 367 375 422 461 475 486 509 539 546 577 599 776 784 908 908 931 945 1012 1178 1216 1381 1470 1481 1990 1993 2048 3048 3049 3086 3133 3135"}}]}, "notes_on_the_results": {"doubts": ["ωB97M-V's energy of Co(CH2CHCH2)(CO)3 → Co(CO)3 + CH2CHCH2 is 68 kJ/mol below CCSD(T)'s 292 (both electronic), so the main value is unsure.", "The energy of Co(CH2CHCH2)(CO)3 → Co(CO)3 + CH2CHCH2 by ωB97M(2) lies 146 kJ/mol outside the other functionals' 220 to 251 (all electronic). Either side may be wrong.", "CCSD(T) is unsure for Co(CH2CHCH2)(CO)3, whose T1 diagnostic is 0.050.", "CCSD(T) is unsure for Co(CH2CHCH2)(CO)2, whose T1 diagnostic is 0.051.", "The DFT code warned of CH2CHCH2 in CCSD(T) (reference not lowest), so that method's value is less sure."]}, "run_times": ["search over shapes, conformers and spins, with the learned potential OrbMol-v2, 5 runs (2 to 15 atoms): 9 to 93 s each on 4 vCPUs (AMD EPYC, Intel Xeon).", "rev-vdW-DF2 relaxations and vibrations in plane waves, in the DFT code (15 atoms): 1,725 s on 8 vCPUs (AMD EPYC).", "single points in four functionals in plane waves, in the DFT code, 6 runs (2 to 15 atoms): 57 to 168 s each on 8 vCPUs (AMD EPYC).", "PBE0-D3(BJ) relaxations and vibrations, in the DFT code, 2 runs (13 to 15 atoms): 341 to 351 s each on 8 vCPUs (AMD EPYC).", "single points in four functionals, with PBE0's charges and bond orders, in the DFT code, 2 runs (13 to 15 atoms): 197 to 247 s each on 8 vCPUs (AMD EPYC).", "survey of the ways to fall apart, with the learned potential OrbMol-v2 (15 atoms): 63 s on 4 vCPUs (AMD EPYC).", "CCSD(T) in a triple-zeta basis, and MP2 in a quadruple-zeta one, in the DFT code, 3 runs (7 to 15 atoms): 234 to 580 s each on 16 vCPUs (AMD EPYC).", "PBE0-D3(BJ) relaxations and vibrations, in the DFT code, 3 runs (2 to 8 atoms): 9 to 1,191 s each on 4 vCPUs (AMD EPYC).", "single points in four functionals, with PBE0's charges and bond orders, in the DFT code, 3 runs (2 to 8 atoms): 7 to 145 s each on 4 vCPUs (AMD EPYC).", "CCSD(T) in a triple-zeta basis, and MP2 in a quadruple-zeta one, in the DFT code (2 atoms): 4 s on 4 vCPUs (AMD EPYC).", "CCSD(T) in a triple-zeta basis, and MP2 in a quadruple-zeta one, in the DFT code, in which at least one calculation stopped for want of memory (7 atoms): 552 s on 8 vCPUs (AMD EPYC).", "CCSD(T) in a triple-zeta basis, and MP2 in a quadruple-zeta one, in the DFT code, 2 runs (8 atoms): 17 to 22 s each on 8 vCPUs (AMD EPYC)."]}